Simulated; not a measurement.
{"formula": "AuGaTe2", "space_group": "Pna2_1", "property": "orbital make-up of the electronic states", "method": {"name": "r²SCAN+rVV10, with Löwdin's projections of the states", "program": "our DFT code", "known_error": "In our tests on 61 crystals, our DFT code and VASP agreed within 0.05 eV on a centre and 1 point on a share nine times in ten, but another choice of orbitals often changes a share by 10 to 60% of itself, and typically moves a centre by 0.1 eV, or by 0.3 for an early metal's d and 0.7 for a metal's p."}, "notes": ["Our DFT code projects the states on free atoms' orbitals, made orthogonal by Löwdin's method, and our own script averages over energy, so counts and shares are approximate.", "A shell's centre is the mean energy of the middle 80% of its filled states, over all its element's atoms, and its marks are the means around their 10% and 90% points. Its count includes its share of the bonds, so a formally empty shell has one too.", "Energies are from the Fermi level, and states are counted down to −12 eV, or −17 for Ga 4s, Ga 4p, Te 5s and Te 5p. A shell may have gaps between its marks, so its centre is a mean and needn't be a level. Weight in a distant band can pull a mark far out, and the centre too.", "Densities of states are of both spins, and are converged to about 5%, except beside narrow peaks and in dips. Those at the Fermi level are averaged over about 0.1 eV, so beside a steep edge they take in its tail.", "The rest of the states lies in shells that aren't named, such as most elements' outer s, or in no orbital, as between the atoms. Most metals' empty p shells aren't projected on, so their neighbours' counts and shares take in part of that weight.", "These states are calculated without spin–orbit coupling, which would split Au 5d and Te 5p."], "caution": "The crystal's structure or ground state is in some doubt; see the notes after the results.", "structure": {"cell": {"a": 7.514, "b": 8.726, "c": 7.2}, "sites": [["Au", "4a", 0.1008, 0.1315, 0], ["Ga", "4a", 0.0769, 0.6289, 0.0164], ["Te", "4a", 0.0694, 0.6214, 0.6482], ["Te", "4a", 0.088, 0.1216, 0.6277]], "relaxed_in": "r²SCAN+rVV10", "starting_structure": "a calculated one from the Alexandria database"}, "values": {"filled_shells": {"Au 5d": {"electrons_per_atom": 9.7, "centre_eV": -4.09, "lower_mark_eV": -5.2, "upper_mark_eV": -1.9}, "Ga 4s": {"electrons_per_atom": 1.2, "centre_eV": -7.59, "lower_mark_eV": -12.6, "upper_mark_eV": -3.7}, "Ga 4p": {"electrons_per_atom": 1.9, "centre_eV": null, "lower_mark_eV": null, "upper_mark_eV": -1.7}, "Te 5s": {"electrons_per_atom": 1.7, "centre_eV": -12.0, "lower_mark_eV": -12.9, "upper_mark_eV": -7.2}, "Te 5p": {"electrons_per_atom": 4.3, "centre_eV": -3.51, "lower_mark_eV": -6.4, "upper_mark_eV": -1.0}}, "states_at_the_fermi_level_per_eV_per_atom": 0.002, "mean_states_per_eV_per_atom_in_ranges_from_the_fermi_level": {"−1.5 to 0 eV": 0.44, "−0.3 to 0 eV": 0.053, "0 to 0.3 eV": 0.0, "0 to 1.5 eV": 0.21}, "shares_at_the_fermi_level_percent": {"Te 5p": 70, "Au 5d": 20, "Te 5s": 2, "Ga 4s": 2, "Ga 4p": 1, "the rest": 5}, "states_at_the_fermi_level_per_eV_per_atom_of_its_element": {"Au 5d": 0.001, "Ga 4s": 0.0, "Ga 4p": 0.0, "Te 5s": 0.0, "Te 5p": 0.002}}, "ground_state": {"method": "r²SCAN+rVV10", "program": "our DFT code", "energy_above_hull_meV_per_atom": 43, "magnetic_order": "none"}, "notes_on_the_results": {"notes": ["Part of Ga 4p lies far down, among the s bands, which pull its lower mark down to −12.1 eV, and can pull its centre too, which comes out at −5.36 eV, so neither is given as a value.", "Within 1.5 eV of the Fermi level the density of states, per eV and atom and averaged over about 0.1 eV, is highest (0.83) at +1.40 eV. Unaveraged, it is under 0.002, as in a gap or a very light band, from about −0.03 to +0.47 eV.", "The remaining notes are on the crystal's structure and ground state.", "Another structure of this formula, one built by analogy with a form of AuAlTe₂, in space group Ibam, lies 40 meV per atom below the crystal.", "The ground state's bands, in r²SCAN+rVV10, touch or overlap only slightly, and that functional can close a real gap."]}, "run_times": {"this_property": ["Our DFT code, r²SCAN+rVV10 single point with density of states (16 atoms, 100 k-points, 648-point k-mesh for the density of states): 96 s on 16 vCPUs (AMD EPYC)."]}}